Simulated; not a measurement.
{"formula": "Tl2MnBr4", "space_group": "P2_1/m", "property": "altermagnetism and spin splitting", "method": {"name": "r²SCAN+U+rVV10 (U = 1.7 eV on Mn)", "program": "dft", "known_error": "Its classing of a given order agreed with a second analysis for all 137 antiferromagnets in our tests, so it is as sure as the calculated order and structure."}, "notes": ["These values belong to the calculated collinear order, which may well not be the real one, and another order would have others.", "The values leave out spin–orbit coupling.", "The remaining notes are on the crystal's structure and ground state.", "In our tests on five chlorides and bromides, the gap in r²SCAN with a U was up to 1.5 eV too narrow.", "With spin–orbit coupling a gap in r²SCAN+U+rVV10 is usually too narrow, so it needn't be nearer the real one than the gap without.", "r²SCAN+U+rVV10 can choose the wrong magnetic order, or give one to a crystal that really has none."], "values": {"is_altermagnet": false, "largest_spin_moment_within_a_sphere_μB": 4.38}, "structure": {"cell": {"a": 7.15, "b": 7.352, "c": 9.288, "beta": 109.24}, "sites": [["Tl", "2e", 0.2055, 0.25, 0.0438], ["Tl", "2e", 0.272, 0.25, 0.575], ["Mn", "2e", 0.7845, 0.25, 0.2081], ["Br", "2e", 0.5687, 0.25, 0.3696], ["Br", "2e", 0.6047, 0.25, 0.9272], ["Br", "4f", -0.0247, 0.0092, 0.7237]], "relaxed_in": "r²SCAN+U+rVV10 (U = 1.7 eV on Mn)", "starting_structure": "a calculated one from the Alexandria database"}, "ground_state": {"method": "r²SCAN+U+rVV10", "program": "dft", "energy_above_hull_meV_per_atom": 49, "magnetic_order": "antiferromagnetic"}, "notes_on_the_results": {"notes": ["In the calculated order, spins are opposed in all of the Mn–Mn pairs at 5.89 Å and in all at 6.43 Å. The real crystal's pattern can be another.", "It isn't an altermagnet, since an inversion takes one spin's atoms to the other's, which makes the two spins' bands the same at every k-point. None of the orders that were searched is one."]}}